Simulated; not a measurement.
{"formula": "HgCd2SeS2", "space_group": "Cmc2_1", "property": "lattice thermal conductivity", "of": {"temperature_K": 600}, "method": {"name": "the phonons' Boltzmann equation with three-phonon, four-phonon and isotope scattering, and wave-like tunnelling between branches, on forces from r²SCAN+rVV10", "program": "The DFT code, phono3py 4.13 and FourPhonon 1.3, with our own scripts for the force constants", "known_error": "In our tests near 300 K, some in PBEsol, crystals that were too anharmonic for this method or had imaginary modes came out at 0.3 to 4 times the measured value."}, "notes": ["Hg and Cd are ordered here on sites with like surroundings, over which a real sample may mix them at random. The conductivity is the ordered model's. Scattering by disorder is left out, so the disordered alloy's may be several times lower, above all where it mixes unlike masses.", "Wavevectors q are in the reciprocal axes of the conventional cell.", "The values leave out spin–orbit coupling.", "The remaining notes are on the crystal's structure and ground state.", "Without spin–orbit coupling, a narrow gap in r²SCAN+rVV10 of a compound of Sb, Te, Hg or Tl can be too wide as well as too narrow."], "caution": "Some of these results are doubtful; see the notes after them.", "values": {"conductivity_W_per_m_K": null}, "structure": {"cell": {"a": 12.623, "b": 7.278, "c": 6.87}, "sites": [["Hg", "4a", 0, 0.1774, 0], ["Cd", "8b", 0.1722, 0.3383, 0.4831], ["Se", "4a", 0, 0.1718, 0.6115], ["S", "8b", 0.1696, 0.3363, 0.114]], "relaxed_in": "r²SCAN+rVV10", "starting_structure": "a calculated one from the Alexandria database"}, "ground_state": {"method": "r²SCAN+rVV10", "program": "dft", "energy_above_hull_meV_per_atom": 29, "magnetic_order": "none"}, "notes_on_the_results": {"notes": ["The conductivity isn't settled, since in displacements as large as thermal motion's at 600 K the cubic forces are 35.0% of the harmonic ones, and we trust force constants of the lattice at rest only up to 30%. The fitted force constants give no imaginary phonon.", "Its phonons' widths are on average 9.9% of their frequencies, where we trust this perturbation theory only up to 8%. Without four-phonon scattering, whose calculated rates are unsure once they are so high, the mean width would be 3.6%. The solution itself came to 0.49 W/(m K), as a mean over directions. That and the figures below may be far off, and count as no values. In our tests, crystals that were too anharmonic mostly came out at 0.4 to 0.9 times their measured conductivities, but CuI at 4 times. The force constants were fitted to the forces in 118 randomly displaced supercells, with Born charges found by perturbation theory with r²SCAN.", "By direction, the solution came to 0.43 W/(m K) along a, 0.49 along b and 0.56 along c.", "The heat capacity is 1.55 MJ/(m³ K). In displacements as large as classical thermal motion's, the cubic forces are 35% of the harmonic ones. The strongest bonds set that figure, which says little of a loosely held atom. Over all the modes, most of which carry little heat, the phonons' widths are on average 9.9% of their frequencies, and would be 3.6% without four-phonon scattering. Four-phonon collisions make 42% of the scattering of those that carry the heat.", "Half of the heat is carried by phonons below 32 cm⁻¹, and nine tenths below 95, in a spectrum that reaches 290 and whose widest gap runs from 194 to 240. Half is carried by free paths of over 3.9 nm, in modes that hold 1.3% of the heat capacity. Half is carried by phonons that are faster than 1.4 km/s, and half by those that live longer than 2.3 ps. These medians follow whichever modes still carry the heat, so more scattering can raise them.", "By frequency, in steps of 20 cm⁻¹ from zero, the shares of the heat are 40, 13, 14, 13, 13 and 4%, with 3% above 120. By branch, counted from the lowest at each wavevector, the first 6 carry 19, 23, 4, 2, 2 and 2%, and the other 30 together 47%.", "These are the 8 modes with the largest shares of the heat on this mesh of 810 wavevectors, each with its number of equivalent wavevectors, its frequency, speed and lifetime, and their joint share: branch 2 at q = (1/5, 1/9, 1/9), ×8, 14 cm⁻¹, 1.8 km/s, 15 ps, 2.6%; branch 1 at q = (1/5, 0, 0), ×2, 8 cm⁻¹, 1.4 km/s, 67 ps, 2.4%; branch 1 at q = (0, 1/9, 0), ×2, 7 cm⁻¹, 1.4 km/s, 77 ps, 2.4%; branch 2 at q = (0, 1/9, 1/9), ×4, 14 cm⁻¹, 1.9 km/s, 22 ps, 2.3%; branch 1 at q = (1/5, 1/9, 0), ×4, 10 cm⁻¹, 1.4 km/s, 38 ps, 2.2%; branch 2 at q = (1/5, 0, 1/9), ×4, 13 cm⁻¹, 1.9 km/s, 19 ps, 2.1%; branch 2 at q = (0, 1/9, 0), ×2, 8 cm⁻¹, 1.4 km/s, 58 ps, 1.9%; branch 1 at q = (0, 1/9, 1/9), ×4, 10 cm⁻¹, 1.3 km/s, 35 ps, 1.9%. The modes nearest Γ also stand for the longer waves that the mesh misses, so their shares, and those of the lowest frequencies, depend on the mesh. The four-phonon rates are sampled at random, so the lifetime and share of a mode that is scattered mostly that way can be far off.", "It would be 106% higher without four-phonon scattering, the same with one isotope of each element, and 1% lower by relaxation times, which treat every collision as resisting the flow. The rise without four-phonon scattering is more than those collisions' share suggests, partly since it rests on modes with little other scattering, which are sampled coarsely. Tunnelling between modes gives 30% of it, or 0.15 W/(m K), which is left out of the shares of the heat above. Our own correction for the longest sound waves, which phono3py's mesh samples poorly, gives 8% of the conductivity. In grains of 100 nm, whose walls scatter every phonon, it is 0.44 W/(m K), or 90% as much. Of the heat in those grains, tunnelling aside, half is carried below 47 cm⁻¹ and nine tenths below 97, and the lowest three branches carry 39%. With the bulk crystal's tunnelling, the conductivity within such a grain is 0.39 W/(m K) along a, 0.43 along b and 0.51 along c. Tunnelling isn't calculated again for the mean values without four-phonon scattering, with one isotope of each element and in grains, but is held at 0.15 W/(m K).", "By the fitted force constants, the lowest optical mode at Γ is 24 cm⁻¹, moving the atoms mostly along b, with 68% of its kinetic energy on Hg, 16% on Cd and 12% on Se; and the lowest mode of the waves that double the cell, at q = (0, 0, 1/2), is 21 cm⁻¹, with 75% of its kinetic energy on Hg and 13% on Se. Under 40 cm⁻¹ the fit can be off by tens of cm⁻¹, and can hide a weak instability.", "At 600 K its phonons are strongly damped. Heat then also shifts their frequencies, which is left out, and can change the value by a third or more.", "A separate calculation of its harmonic spectrum, by frozen waves, found no imaginary mode at its own wavevectors."]}, "run_times": {"this_property": ["Drawing of randomly displaced supercells: 2 s on 4 vCPUs (AMD EPYC).", "r²SCAN+rVV10 single point, 122 runs: from 12 s (36 atoms, 2×2×2 k-mesh) to 54 s (60 atoms, 12 k-points) on 16 vCPUs (AMD EPYC), summing to 49 min.", "r²SCAN DFPT permittivity and Born charges with their ground state (12 atoms, 72 k-points, further k-points of its own for the field's response): 69 s on 16 vCPUs (AMD EPYC).", "phono3py and FourPhonon, phonon Boltzmann transport with three-phonon scattering and randomly sampled four-phonon processes, after a fit of force constants to given forces (12 atoms, 810 three-phonon q-points): 4.2 min on 16 vCPUs (Intel Xeon).", "Together these used 15 vCPU-hours."]}}